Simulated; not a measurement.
{"formula": "NaEuP2O7", "space_group": "P2_1/c", "property": "band gap", "method": {"name": "HSE06, without phonons or spin–orbit coupling", "program": "dft", "known_error": "We have no test on trivalent europium, whose empty 4f level may set the gap, and in our tests on three chalcogenides of divalent europium, whose gaps start from 4f levels, HSE06 was 1 to 1.5 eV narrower than the measured gap."}, "notes": ["HSE06 with spin–orbit coupling isn't set up here for magnets.", "Spin–orbit coupling, which is left out, splits a partly filled f shell, and may change this gap markedly.", "Coordinates of k are in the reciprocal axes of the conventional cell.", "The remaining notes are on the crystal's structure and ground state.", "r²SCAN puts Eu's filled 4f levels too high, which narrows the gap of a compound of divalent Eu or closes it, and its volume can be 5% too small. It also binds trivalent Eu too weakly, by about 0.6 eV for each Eu atom beyond its usual error, in our test against measurement.", "r²SCAN can choose the wrong magnetic order, or give one to a crystal that really has none."], "caution": "The crystal's structure or ground state is in some doubt; see the notes after the results.", "structure": {"cell": {"a": 5.264, "b": 8.414, "c": 13.439, "beta": 111.34}, "sites": [["Na", "4e", 0.1399, 0.1124, 0.4228], ["Eu", "4e", 0.4594, 0.1961, 0.7324], ["P", "4e", 0.0809, 0.5022, 0.3186], ["P", "4e", 0.2302, 0.7434, 0.9686], ["O", "4e", 0.0425, 0.16, 0.5867], ["O", "4e", 0.1328, 0.1741, 0.8244], ["O", "4e", 0.1889, 0.5705, 0.4378], ["O", "4e", 0.2236, 0.0409, 0.2309], ["O", "4e", 0.2546, 0.575, 0.2606], ["O", "4e", 0.3094, 0.7381, 0.0881], ["O", "4e", 0.4459, 0.6782, 0.929]], "relaxed_in": "r²SCAN", "starting_structure": "a calculated one from the Materials Project"}, "values": {"band_gap_eV": 2.94, "gap_type": "indirect", "valence_top_at": "zone-boundary point k = (0, 0, 0.5)", "conduction_bottom_at": "zone-boundary point k = (0.5, 0.5, 0)", "least_direct_gap_eV": 3.0, "least_direct_gap_at": "zone-boundary point k = (0, 0.5, 0)", "band_gap_with_spin_orbit_eV": null}, "ground_state": {"method": "r²SCAN", "program": "dft", "energy_above_hull_meV_per_atom": 0, "band_gap_eV": 0.49, "magnetic_order": "antiferromagnetic", "kind_of_order_is_decided_in_this_method": false}, "notes_on_the_results": {"notes": ["The remaining notes are on the crystal's structure and ground state.", "Its Eu has a moment of about 6 μB, which marks it as trivalent, or nearly so. The real trivalent ion has no moment in its ground state, since its orbital moment, which is left out here, cancels its spin. r²SCAN also puts its one empty majority-spin 4f level at or just above the Fermi level, which closes any real gap or makes it far too narrow.", "The magnetic order is undecided, since the lowest states are too close to rank with confidence."]}, "run_times": {"this_property": ["HSE06 single point with band energies (44 atoms, 16 k-points, bands at 4 k-points, spin-polarised): 1.9 min on 32 vCPUs (AMD EPYC)."]}}